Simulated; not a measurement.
{"series": "Ru(cymene)(tmm)* → Ru(CH2C(CH)CH2)(cymene)* + H* (tmm is trimethylenemethane, C4H6) (cymene is p-cymene, C10H14) on Ru(0001)", "what_changes": "the layer that covers the face", "about": "These values are gathered from the members' own records, and the series may have further members that aren't given here. A pair of members is compared in the methods that have both. The methods disagree on it if two put it in opposite orders, each by more than any stated margin, and it's otherwise too close to tell if one is within that margin. Signs are counted likewise. A percentage is null where the mean size is within the margin. Agreement between methods doesn't show that they're right.", "quantities": [{"quantity": "the top above the free molecule, in eV", "methods_and_checks": ["Plane-wave PAW DFT. rev-vdW-DF2 made the structures and vibrations, from starts that learned potentials proposed, and r²SCAN+rVV10, optB88-vdW and RPBE are single points on those structures. optB88-vdW is close kin to rev-vdW-DF2, so their agreement shows little. RPBE has no dispersion, so it binds large fragments too weakly, to the slab and to each other. A star marks what is adsorbed. Energies are electronic, with no zero-point energy unless they say so. PET-MAD ran with D3 dispersion. A covered cell keeps its whole layer, and no barrier to getting through that is counted. Against 15 barriers of small molecules on Ru, Rh, Ir and NiAl, derived from measurements (three are those of functionals that match molecular beams, one of them RPBE), the mean absolute error was 0.41 eV (46% of the mean size) in rev-vdW-DF2, 0.50 (55%) in r²SCAN+rVV10, 0.35 (39%) in optB88-vdW and 0.16 (18%) in RPBE. On average rev-vdW-DF2 put the 7 from the gas 0.56 eV (77%) too low, the 5 splittings on the surface 0.29 eV (31%) too low and the 3 recombinations 0.28 eV (22%) too high. In rev-vdW-DF2, 29 differences between them of over 0.2 eV (0.87 on average) were 58% off, and 86% had the right sign. So rev-vdW-DF2 missed our pass mark (0.2 eV and 25%, with differences under 50% off and 85% right in sign). RPBE met it. Trends between faces are barely tested. No measured case had a halogen, a precursor or a large ligand, or was on Mo or a silicide. That check is of clean faces. Among spectators only two values were checked, water's binding among O on Ru and CO's barrier to burning among O on Rh (with 0.44 of a layer, against the measured 0.5), and the mean absolute error was 0.18 eV (20% of the mean size) in rev-vdW-DF2, 0.33 (37%) in r²SCAN+rVV10, 0.18 (21%) in optB88-vdW and 0.27 (30%) in RPBE. These are too few for a pass."], "members": [{"member": "tmm*, 3 in the cell, or 1.9 a nm² (tmm is trimethylenemethane, C4H6)", "note": "Its own record lists doubts.", "rev-vdW-DF2": -0.61, "r²SCAN+rVV10": -0.97, "optB88-vdW": -0.62, "RPBE": 2.39}, {"member": "NH*, 6 in the cell, or 3.8 a nm²", "note": "Its own record lists doubts.", "rev-vdW-DF2": -0.48, "r²SCAN+rVV10": -0.76, "optB88-vdW": -0.45, "RPBE": 1.69}, {"member": "H*, 8 in the cell, or 5.0 a nm²", "note": "Its own record lists doubts.", "rev-vdW-DF2": -0.98, "r²SCAN+rVV10": -1.32, "optB88-vdW": -1.0, "RPBE": 1.23}, {"member": "O*, 8 in the cell, or 5.0 a nm²", "note": "Its own record lists doubts.", "rev-vdW-DF2": -0.94, "r²SCAN+rVV10": -1.31, "optB88-vdW": -0.98, "RPBE": 1.98}, {"member": "NH*, 12 in the cell, or 7.5 a nm²", "note": "Its own record lists doubts. ", "rev-vdW-DF2": -0.1, "r²SCAN+rVV10": -0.41, "optB88-vdW": -0.21, "RPBE": 2.03}, {"member": "O*, 12 in the cell, or 7.5 a nm²", "note": "Its own record lists doubts.", "rev-vdW-DF2": -1.07, "r²SCAN+rVV10": -1.44, "optB88-vdW": -1.14, "RPBE": 1.17}, {"member": "H*, 16 in the cell, or 10.1 a nm²", "note": "Its own record lists doubts.", "rev-vdW-DF2": -1.04, "r²SCAN+rVV10": -1.39, "optB88-vdW": -1.02, "RPBE": 1.06}], "agreement": {"margin": 0.05, "all methods but RPBE": {"on_each_member's_sign": {"agree": 7, "disagree": 0}, "on_each_pair's_order": {"agree": 17, "disagree": 0, "too_close_to_tell": 4}}, "all methods": {"on_each_member's_sign": {"agree": 0, "disagree": 7}, "on_each_pair's_order": {"agree": 13, "disagree": 4, "too_close_to_tell": 4}}, "r²SCAN+rVV10 against rev-vdW-DF2": {"on_each_member's_sign": {"agree": 7, "disagree": 0}, "on_each_pair's_order": {"agree": 19, "disagree": 0, "too_close_to_tell": 2}, "mean_difference": -0.34, "mean_absolute_difference_as_percent_of_the_mean_size": 45.6, "mean_absolute_difference_in_changes_between_members_as_percent_of_their_mean_size": 9.3}, "optB88-vdW against rev-vdW-DF2": {"on_each_member's_sign": {"agree": 7, "disagree": 0}, "on_each_pair's_order": {"agree": 17, "disagree": 0, "too_close_to_tell": 4}, "mean_difference": -0.0286, "mean_absolute_difference_as_percent_of_the_mean_size": 5.7, "mean_absolute_difference_in_changes_between_members_as_percent_of_their_mean_size": 14.3}, "RPBE against rev-vdW-DF2": {"on_each_member's_sign": {"agree": 0, "disagree": 7}, "on_each_pair's_order": {"agree": 15, "disagree": 3, "too_close_to_tell": 3}, "mean_difference": 2.4, "mean_absolute_difference_as_percent_of_the_mean_size": 321.3, "mean_absolute_difference_in_changes_between_members_as_percent_of_their_mean_size": 98.9}}}]}